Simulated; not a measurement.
{"formula": "Sc2Rh2Au", "space_group": "P4/mbm", "property": "plasma frequency and Fermi velocity", "method": {"name": "r²SCAN", "program": "The DFT code and BoltzTraP2 26.3.1", "known_error": "In our tests on 28 metals, its plasma frequencies missed the measured ones by 13% in the median and were mostly too high, most of all in the magnets Fe and FeSn, at 1.7 and 2.6 times the measured."}, "notes": ["BoltzTraP2 interpolated the bands from 300 irreducible k-points. The sums over the Fermi surface are at 300 K, without spin–orbit coupling. The plasma frequency is Drude's, unscreened. All electrons are taken to have one mean free path λ, which isn't calculated. Correlations that make electrons heavier are left out."], "structure": {"cell": {"a": 7.173, "c": 3.377}, "sites": [["Sc", "4g", 0.167, 0.667, 0], ["Rh", "4h", 0.3639, 0.8639, 0.5], ["Au", "2b", 0, 0, 0.5]], "relaxed_in": "r²SCAN", "starting_structure": "a calculated one from the Alexandria database"}, "values": {"plasma_frequency_eV": 3.43, "rms_fermi_velocity_1e5_m_per_s": 3.98, "resistivity_times_mean_free_path_1e-16_ohm_m2": 17.7, "lowest_plasma_frequency_eV": 2.93, "highest_plasma_frequency_eV": 3.66, "resistivity_times_mean_free_path_along_best_axis_1e-16_ohm_m2": 14.8, "resistivity_times_mean_free_path_along_worst_axis_1e-16_ohm_m2": 28.9}, "ground_state": {"method": "r²SCAN", "program": "dft", "energy_above_hull_meV_per_atom": 102, "magnetic_order": "none"}, "notes_on_the_results": {"notes": ["The plasma frequency is 3.66 eV in the ab plane and 2.93 along c, with a root mean square of 3.43. On their own k-mesh, these sums have 0.49 states per eV and atom at the Fermi level.", "The resistivity times λ is 14.8 × 10⁻¹⁶ Ω m² in the ab plane and 28.9 along c, with a harmonic mean of 17.7."]}, "run_times": {"this_property": ["r²SCAN single point with band energies (10 atoms, 252 k-points, bands at 60 k-points): 14 s on 4 vCPUs (AMD EPYC).", "r²SCAN single point with band energies, 4 runs (10 atoms, 252 k-points): from 8 s (bands at 130 k-points) to 15 s (bands at 320 k-points) on 16 vCPUs (AMD EPYC), summing to 42 s.", "BoltzTraP2, band interpolation and Boltzmann transport, 3 runs (10 atoms): from 4 s (8 bands, 60 irreducible k-points) to 5 s (9 bands, 300 irreducible k-points) on 4 vCPUs (AMD EPYC), summing to 13 s.", "Together these used 13 vCPU-minutes."]}}